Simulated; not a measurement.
{"formula": "C10H18O4Sn2", "space_group": "P-1", "property": "spin–orbit splittings at the band edges", "method": {"name": "r²SCAN with spin–orbit coupling", "program": "dft", "known_error": "In our tests on 11 semiconductors with no atom heavier than tellurium, r²SCAN's split-off energies were typically 5% under the measured ones (in Carrier and Wei, arXiv:cond-mat/0403409), while its gaps are usually too narrow, and its spin splittings have had only one test against measurement (Sakano et al., arXiv:1205.3005)."}, "notes": ["The bands, and so the gap, were made self-consistent with spin–orbit coupling, with no atom moved.", "The crystal has an inversion, which with time reversal keeps every level twofold, so no band's spins are split.", "The remaining notes are on the crystal's structure and ground state.", "The gap in r²SCAN+rVV10 is typically 20 to 30% too narrow, by our tests."], "caution": "The crystal's structure or ground state is in some doubt; see the notes after the results.", "values": {"r²SCAN_gap_without_the_coupling_eV": 3.32, "r²SCAN_gap_with_the_coupling_eV": 3.32, "valence_top_at": "Γ", "conduction_bottom_at": "Γ", "valence_spin_splitting_meV": 0, "valence_spin_splitting_coefficient_α_eV_Å": 0, "conduction_spin_splitting_meV": 0, "conduction_spin_splitting_coefficient_α_eV_Å": 0}, "structure": {"cell": {"a": 6.52, "b": 10.048, "c": 10.996, "alpha": 105.17, "beta": 102.02, "gamma": 90.57}, "sites": [["Sn", "2i", 0.0693, 0.2432, 0.2646], ["Sn", "2i", 0.4358, 0.2569, 0.7883], ["H", "2i", 0.0771, -0.0286, 0.156], ["H", "2i", 0.0533, 0.3545, 0.7195], ["H", "2i", 0.1746, 0.0647, 0.0603], ["H", "2i", 0.1841, 0.4968, 0.4266], ["H", "2i", 0.2054, 0.8192, 0.2887], ["H", "2i", 0.2351, 0.4094, 0.6396], ["H", "2i", 0.2523, 0.7526, 0.6163], ["H", "2i", 0.244, 0.4939, 0.8046], ["H", "2i", 0.3273, 0.471, 0.3017], ["H", "2i", 0.339, 0.0476, 0.2058], ["H", "2i", 0.3344, 0.8536, 0.7787], ["H", "2i", 0.3275, 0.6703, 0.7421], ["H", "2i", 0.3881, 0.2756, 0.0309], ["H", "2i", 0.3784, 0.7642, 0.4121], ["H", "2i", 0.4024, 0.3922, 0.4307], ["H", "2i", 0.3632, 0.7866, 0.9887], ["H", "2i", 0.4052, 0.0999, 0.9466], ["H", "2i", 0.418, 0.9326, 0.393], ["C", "2i", 0.0106, 0.5858, 0.9649], ["C", "2i", 0.0737, 0.0779, 0.4753], ["C", "2i", 0.0899, 0.033, 0.593], ["C", "2i", 0.1504, 0.5262, 0.0571], ["C", "2i", 0.1787, 0.0592, 0.1582], ["C", "2i", 0.2138, 0.3953, 0.7313], ["C", "2i", 0.2707, 0.4234, 0.3678], ["C", "2i", 0.2507, 0.7577, 0.7165], ["C", "2i", 0.3673, 0.8251, 0.3424], ["C", "2i", 0.4703, 0.2056, 0.9666], ["O", "2i", 0.0262, 0.6898, 0.924], ["O", "2i", 0.1662, 0.1728, 0.4488], ["O", "2i", 0.196, 0.0721, 0.7065], ["O", "2i", 0.3323, 0.5529, 0.1261]], "relaxed_in": "r²SCAN+rVV10", "starting_structure": "a calculated one from the Materials Cloud three-dimensional crystals database, as copied in the data set Massive Atomic Diversity"}, "ground_state": {"method": "r²SCAN+rVV10", "program": "dft", "energy_above_hull_meV_per_atom": 236, "magnetic_order": "none"}, "notes_on_the_results": {"notes": ["Without the coupling, neither edge is a threefold level that lies clear of the other bands, so no split-off energy is given.", "The remaining notes are on the crystal's structure and ground state.", "The crystal's relaxation moved far from the starting structure."]}, "run_times": {"this_property": ["r²SCAN single point, 2 runs (68 atoms): 9 s (16 k-points) and 23 s (60 k-points) on 16 vCPUs (AMD EPYC).", "r²SCAN single point with band energies, 2 runs (68 atoms, 16 k-points): 20 s (bands at 37 k-points) and 38 s (bands at 74 k-points) on 16 vCPUs (AMD EPYC).", "r²SCAN+SOC single point with band energies (68 atoms, 16 k-points, with a search for the band edges over many further k-points): 35 s on 16 vCPUs (AMD EPYC).", "Together these used 33 vCPU-minutes."]}}